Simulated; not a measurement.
{"material": "amorphous SiO₂/largely crystalline HfO₂ with an oxide layer of 50% Al and 50% P", "family": "dipole layers between amorphous silica and largely crystalline hafnia", "design": {"dopant": "P", "codopant": "Al", "share": 50}, "added_cations_1e14_per_cm2": {"Al": 3.63, "P": 3.63}, "method": "Learned potentials made this structure. NEP89 quenched the two films, and PET-MAD relaxed them, and then, with every mass set to 25 u, melted the middle of the stack at 5000 K, held it at 3200 K for 4.5 ps, cooled it to 1400 K in 9 ps and then to 100 K, and relaxed it. r²SCAN at 500 eV (PAW, Γ point, dipole correction) then relaxed it for up to 12 steps, towards 0.12 eV/Å. Atoms tagged 0 stayed where the potentials put them, and those tagged 2 moved as one body. The undoped stacks' and crystalline oxides' values were calculated beforehand in the DFT code, with the same PAW files. A threshold shift is the vacuum step of a blank, which is the same stack with a layer of HfO₂, less this stack's. In trials with P alone, no chain of bonds joined the silica to the hafnia in 3 of 16 cells. The shift of such a cell is that of two separate faces with the oxide between them, and not of a bonded gate stack.", "check_against_measurements": "This method missed its check: for six elements, differences between mean shifts were 0.32 V off, where 0.25 was allowed and predicting no change gives 0.44. That supports a large change's direction, and not its size. The other quantities are unchecked. Measured with Al alone, in other stacks: +40 mV for each 10¹⁴/cm² (Suarez-Segovia et al., IEEE Electron Device Letters), and +0.12 V for 0.56 nm of its oxide (Zheng et al., IEEE Transactions on Electron Devices, 2022). No measured shift was compared for P.", "limits": "There is no silicon channel, gate metal or fixed charge, and the layer was put at the interface by hand. The potentials have no explicit long-range electrostatics. PET-MAD's energies favour large dipoles more than r²SCAN's do, so it probably exaggerates differences between layers. The slab's free faces can set its gap. The melt's height is fixed by an assumed volume for each oxide, which the added thickness mostly repeats.", "note": "This is one small glass. Its step scatters from glass to glass by 0.6 to 1.2 V, depending on the layer, so only the mean of many is a prediction. A state's shares are as the DFT code divides it among the atoms, and another division would give other shares.", "zero_of_the_shifts": "The blank only adds HfO₂ to HfO₂, which should shift nothing, yet its vacuum step lies 0.26 ± 0.05 V from that of the stack with no layer, for an unknown cause. So the zero of these shifts is unsure by about that much, and those from the blank were mostly more negative than the measured ones. This layer's mean shift is negative from the blank and positive from the stack with no layer, so the calculation doesn't show which way it moves a threshold.", "threshold_shift_of_all_cells_V": {"mean": -0.025, "standard_error": 0.11, "cells": 124, "mean_from_the_stack_with_no_layer": 0.246}, "r2SCAN": {"vacuum_step_hafnia_less_silica_eV": -1.963, "slab_gap_eV": 3.639, "highest_filled_state_shares": {"O": 0.94, "Si": 0.0, "Hf": 0.04, "P": 0.0, "Al": 0.02}, "lowest_empty_state_shares": {"O": 0.39, "Si": 0.0, "Hf": 0.6, "P": 0.0, "Al": 0.0}, "threshold_shift_V": 0.355, "largest_force_left_eV_per_angstrom": 0.105, "dopants": {"Al": {"effective_coordination_number": 4.82, "oxygen_bond_angstrom": 1.843, "share_of_its_oxygens_on_Si": 0.06, "share_of_its_oxygens_on_Hf": 0.82}, "P": {"effective_coordination_number": 3.95, "oxygen_bond_angstrom": 1.532, "share_of_its_oxygens_on_Si": 0.07, "share_of_its_oxygens_on_Hf": 0.67}}, "Si_O_Si_bridges": 46, "oxygens_on_one_Si": 4, "O_O_bonds": 0}, "structure_from_the_learned_potentials": {"cell_angstrom": [10.5, 10.5, 29.0], "elements": "O O O Si O Si O Si O O O Si Si O Si O Si O O Si O O O Si Si O O O Si Si O Si O Si O Si O Si O Si O O Si O Si O O O O Si O O O O O O O O O O Si O Si O Si O O O O O Si O Hf Hf O Hf O O O O O O Hf O Hf Hf O Hf O Hf O O O O O Hf Hf Hf O O Hf O Hf O O O O Hf Hf O O O Hf O O O Hf O O Hf O O O Hf O O O O O O Hf O Hf O O O Hf O O Hf O O Hf O P O O O O O O O O O Al Al O Al P O P O O O Al P O O", "tags": "111010011010001111101001000000111001010101100100101101010011110010001110222112122122121111221112111212121121212122121122212221212111212212121221111111111111111111111111", "positions_angstrom": [[2.632, 5.727, 9.796], [4.285, 2.748, 13.635], [4.503, 0.588, 9.67], [3.048, 6.274, 8.335], [5.765, 5.339, 9.488], [3.704, 4.766, 5.869], [3.866, 1.414, 7.38], [8.093, 2.761, 12.566], [10.114, 7.317, 14.169], [5.513, 8.206, 5.255], [6.661, 5.628, 11.842], [8.765, 9.824, 6.187], [5.03, 0.634, 8.197], [2.208, 0.648, 5.431], [3.517, 10.456, 10.771], [8.7, 1.231, 12.197], [5.614, 6.9, 8.897], [7.419, 9.695, 11.273], [8.906, 1.839, 9.54], [8.962, 6.721, 6.379], [3.961, 6.1, 12.04], [8.94, 5.704, 7.658], [10.147, 10.12, 5.343], [2.829, 5.163, 11.299], [7.987, 1.631, 8.174], [7.657, 6.452, 5.408], [0.04, 3.918, 8.816], [5.44, 9.821, 7.305], [5.764, 9.775, 5.698], [8.961, 4.293, 8.455], [4.553, 9.392, 11.412], [6.06, 8.757, 11.352], [0.894, 1.385, 8.781], [3.611, 1.467, 5.779], [2.461, 5.691, 5.266], [5.465, 6.286, 12.728], [8.666, 0.412, 7.377], [0.561, 3.609, 12.28], [1.766, 6.825, 7.513], [0.89, 10.296, 9.077], [6.324, 6.992, 7.452], [8.24, 4.701, 9.816], [3.138, 2.534, 12.56], [6.371, 1.542, 8.247], [6.106, 6.777, 5.847], [9.603, 9.29, 12.667], [8.414, 3.063, 7.525], [5.112, 5.533, 5.443], [2.187, 9.863, 9.988], [1.471, 6.856, 5.904], [6.237, 7.897, 9.983], [10.05, 10.044, 10.185], [4.819, 0.511, 5.103], [3.365, 3.623, 11.338], [8.879, 8.308, 6.784], [7.034, 3.177, 11.33], [3.632, 4.993, 7.49], [3.628, 3.132, 5.457], [1.295, 5.052, 11.937], [0.531, 2.599, 11.009], [8.94, 10.289, 11.457], [5.978, 7.844, 12.691], [1.202, 9.896, 5.849], [1.726, 8.403, 5.37], [6.838, 4.654, 10.602], [1.096, 9.805, 7.454], [4.09, 7.516, 8.533], [7.354, 10.024, 5.371], [7.271, 2.977, 13.937], [3.099, 1.045, 11.877], [10.471, 2.452, 9.538], [10.402, 6.494, 5.637], [4.168, 9.38, 23.463], [9.424, 9.376, 23.475], [5.314, 0.628, 23.897], [3.029, 9.321, 19.717], [2.21, 4.202, 20.28], [0.388, 2.376, 22.079], [8.05, 0.898, 15.899], [5.64, 5.879, 22.078], [5.31, 4.13, 23.892], [4.311, 7.685, 19.813], [4.164, 5.877, 23.463], [8.17, 2.376, 21.892], [4.543, 1.167, 17.366], [1.505, 0.628, 22.361], [5.631, 1.881, 15.916], [1.818, 9.403, 16.314], [1.146, 2.528, 18.687], [8.926, 5.954, 19.896], [0.391, 9.377, 22.08], [8.165, 5.879, 21.892], [4.052, 0.486, 19.333], [9.385, 3.99, 19.782], [6.734, 3.834, 20.14], [1.5, 7.626, 22.357], [5.534, 3.714, 14.85], [2.825, 2.324, 19.784], [6.972, 7.855, 20.203], [2.874, 0.632, 23.836], [0.397, 0.767, 18.551], [0.067, 7.622, 23.89], [3.06, 5.936, 19.682], [5.31, 7.628, 23.894], [7.653, 6.009, 18.466], [6.999, 0.543, 20.331], [8.128, 0.628, 23.854], [5.94, 6.932, 18.689], [4.165, 2.377, 23.465], [4.161, 2.931, 18.437], [2.913, 5.874, 21.874], [1.243, 9.406, 18.488], [1.501, 4.126, 22.358], [2.919, 9.388, 21.875], [9.584, 7.987, 19.692], [5.645, 9.38, 22.084], [8.053, 2.344, 19.718], [0.537, 7.779, 16.81], [2.87, 4.129, 23.831], [9.422, 2.373, 23.475], [0.385, 5.874, 22.075], [0.155, 5.897, 18.794], [8.125, 7.628, 23.848], [6.756, 4.128, 22.374], [0.067, 4.124, 23.893], [5.525, 5.59, 14.146], [2.918, 2.375, 21.874], [6.548, 4.0, 16.814], [2.871, 7.63, 23.826], [9.439, 0.632, 19.798], [8.162, 9.486, 19.794], [1.556, 3.848, 16.676], [9.419, 5.874, 23.474], [3.645, 8.811, 15.36], [8.124, 4.127, 23.848], [8.174, 9.385, 21.893], [10.342, 4.094, 17.781], [0.071, 0.625, 23.895], [1.755, 7.537, 20.098], [6.76, 0.629, 22.378], [2.636, 0.646, 16.867], [5.644, 2.378, 22.084], [6.755, 7.629, 22.375], [4.944, 5.301, 19.067], [2.547, 4.969, 16.377], [9.489, 3.687, 12.707], [2.678, 5.786, 17.719], [1.9, 5.922, 15.347], [9.756, 5.187, 16.292], [10.357, 0.135, 16.616], [5.345, 7.37, 16.786], [8.923, 9.251, 15.116], [5.388, 9.806, 16.997], [3.319, 8.599, 17.669], [0.216, 6.447, 15.631], [0.51, 7.673, 18.653], [0.877, 9.467, 14.447], [7.31, 2.335, 16.718], [8.867, 10.236, 16.355], [6.54, 1.99, 18.315], [4.495, 8.624, 16.615], [3.876, 4.419, 15.963], [1.652, 2.841, 13.229], [1.703, 0.588, 20.26], [5.79, 3.773, 18.501], [10.061, 8.824, 14.049], [8.342, 9.554, 17.623], [8.984, 2.512, 17.725]]}, "structure_after_r2SCAN": {"cell_angstrom": [10.5, 10.5, 29.0], "elements": "O O O Si O Si O Si O O O Si Si O Si O Si O O Si O O O Si Si O O O Si Si O Si O Si O Si O Si O Si O O Si O Si O O O O Si O O O O O O O O O O Si O Si O Si O O O O O Si O Hf Hf O Hf O O O O O O Hf O Hf Hf O Hf O Hf O O O O O Hf Hf Hf O O Hf O Hf O O O O Hf Hf O O O Hf O O O Hf O O Hf O O O Hf O O O O O O Hf O Hf O O O Hf O O Hf O O Hf O P O O O O O O O O O Al Al O Al P O P O O O Al P O O", "tags": "111010011010001111101001000000111001010101100100101101010011110010001110222112122122121111221112111212121121212122121122212221212111212212121221111111111111111111111111", "positions_angstrom": [[2.597, 5.765, 9.789], [4.441, 2.727, 13.281], [4.5, 0.552, 9.665], [3.048, 6.274, 8.335], [5.791, 5.306, 9.503], [3.704, 4.766, 5.869], [3.866, 1.414, 7.38], [8.201, 2.657, 12.632], [10.025, 6.933, 13.709], [5.513, 8.206, 5.255], [6.745, 5.722, 11.793], [8.765, 9.824, 6.187], [5.03, 0.634, 8.197], [2.208, 0.648, 5.431], [3.474, 10.39, 10.709], [8.767, 1.14, 12.176], [5.613, 6.869, 8.893], [7.318, 9.781, 11.154], [8.9, 1.838, 9.546], [8.962, 6.721, 6.379], [4.01, 6.029, 11.991], [8.94, 5.704, 7.658], [10.147, 10.12, 5.343], [2.831, 5.143, 11.252], [7.987, 1.631, 8.174], [7.657, 6.452, 5.408], [0.04, 3.918, 8.816], [5.44, 9.821, 7.305], [5.764, 9.775, 5.698], [8.961, 4.293, 8.455], [4.482, 9.313, 11.36], [6.019, 8.767, 11.304], [0.896, 1.381, 8.779], [3.611, 1.467, 5.779], [2.461, 5.691, 5.266], [5.503, 6.307, 12.666], [8.666, 0.412, 7.377], [0.618, 3.572, 12.28], [1.766, 6.825, 7.513], [0.863, 10.286, 9.041], [6.324, 6.992, 7.452], [8.264, 4.645, 9.839], [3.166, 2.496, 12.378], [6.371, 1.542, 8.247], [6.106, 6.777, 5.847], [9.457, 9.03, 12.37], [8.414, 3.063, 7.525], [5.112, 5.533, 5.443], [2.15, 9.811, 9.937], [1.471, 6.856, 5.904], [6.236, 7.873, 9.971], [9.999, 10.022, 10.07], [4.819, 0.511, 5.103], [3.3, 3.587, 11.153], [8.879, 8.308, 6.784], [7.097, 3.224, 11.502], [3.632, 4.993, 7.49], [3.628, 3.132, 5.457], [1.318, 5.027, 11.937], [0.527, 2.584, 11.002], [8.888, 10.237, 11.328], [5.971, 7.878, 12.667], [1.202, 9.896, 5.849], [1.726, 8.403, 5.37], [6.882, 4.652, 10.64], [1.096, 9.805, 7.454], [4.09, 7.516, 8.533], [7.354, 10.024, 5.371], [7.457, 2.732, 14.087], [3.038, 0.988, 11.792], [10.473, 2.449, 9.528], [10.402, 6.494, 5.637], [4.193, 8.943, 23.008], [9.45, 8.938, 23.02], [5.34, 0.19, 23.442], [3.071, 8.904, 19.259], [2.212, 3.783, 19.826], [0.414, 1.938, 21.623], [7.882, 0.4, 15.506], [5.666, 5.442, 21.623], [5.336, 3.692, 23.437], [4.336, 7.268, 19.368], [4.189, 5.439, 23.007], [8.196, 1.938, 21.437], [4.494, 0.787, 16.856], [1.531, 0.19, 21.905], [5.485, 1.668, 15.473], [1.804, 8.937, 15.875], [1.104, 2.111, 18.251], [8.922, 5.554, 19.444], [0.417, 8.939, 21.624], [8.191, 5.441, 21.436], [4.052, 0.078, 18.843], [9.337, 3.574, 19.299], [6.704, 3.372, 19.695], [1.526, 7.188, 21.901], [5.539, 3.654, 14.634], [2.798, 1.915, 19.324], [6.992, 7.384, 19.762], [2.9, 0.194, 23.38], [0.467, 0.312, 18.06], [0.093, 7.184, 23.435], [3.077, 5.528, 19.264], [5.336, 7.19, 23.438], [7.667, 5.593, 18.01], [7.006, 0.117, 19.865], [8.154, 0.19, 23.398], [5.952, 6.495, 18.226], [4.19, 1.939, 23.01], [4.114, 2.529, 17.983], [2.939, 5.436, 21.418], [1.287, 8.933, 18.032], [1.527, 3.688, 21.902], [2.945, 8.95, 21.42], [9.607, 7.58, 19.235], [5.671, 8.943, 21.628], [8.03, 1.901, 19.177], [0.477, 7.367, 16.366], [2.896, 3.691, 23.376], [9.448, 1.935, 23.019], [0.411, 5.437, 21.619], [0.151, 5.471, 18.354], [8.151, 7.19, 23.393], [6.781, 3.69, 21.919], [0.093, 3.687, 23.437], [5.621, 5.548, 14.048], [2.943, 1.937, 21.419], [6.502, 3.705, 16.49], [2.897, 7.192, 23.37], [9.422, 0.191, 19.206], [8.159, 9.048, 19.339], [1.599, 3.567, 16.358], [9.445, 5.436, 23.018], [3.569, 8.265, 14.888], [8.15, 3.689, 23.393], [8.2, 8.947, 21.437], [10.293, 3.682, 17.325], [0.097, 0.187, 23.44], [1.77, 7.118, 19.668], [6.785, 0.191, 21.922], [2.495, 0.239, 16.442], [5.67, 1.94, 21.629], [6.78, 7.191, 21.92], [4.923, 4.881, 18.625], [2.498, 4.738, 16.005], [9.568, 3.604, 12.783], [2.632, 5.624, 17.296], [1.829, 5.588, 14.91], [9.721, 4.775, 15.83], [10.179, -0.359, 16.27], [5.418, 7.064, 16.358], [8.801, 8.751, 14.768], [5.348, 9.516, 16.238], [3.42, 8.299, 17.218], [0.125, 6.061, 15.171], [0.532, 7.228, 18.209], [0.766, 9.077, 14.085], [7.297, 2.023, 16.106], [8.697, 9.755, 15.987], [6.518, 1.584, 17.784], [4.515, 8.258, 16.095], [3.86, 4.248, 15.627], [1.753, 2.812, 13.179], [1.715, 0.15, 19.799], [5.753, 3.328, 18.097], [9.946, 8.442, 13.686], [8.128, 9.03, 17.21], [8.912, 2.164, 17.179]]}, "run_times": ["melt and quench of 2 cells with the learned potential PET-MAD, 64 runs (168 atoms): 2,604 to 7,128 s each on 4 vCPUs (AMD EPYC, Intel Xeon).", "r²SCAN relaxation, 127 runs (168 atoms): 114 to 1,436 s each on 16 vCPUs (AMD EPYC, Intel Xeon).", "HSE06 single point, 4 runs (168 atoms): 409 to 771 s each on 16 vCPUs (AMD EPYC, Intel Xeon)."]}